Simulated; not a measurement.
{"formula": "Bi2O2(C4O4)", "space_group": "C2/m", "property": "spin–orbit splittings at the band edges", "method": {"name": "r²SCAN with spin–orbit coupling", "program": "dft", "known_error": "In our tests on 11 semiconductors with no atom heavier than tellurium, r²SCAN's split-off energies were typically 5% under the measured ones (in Carrier and Wei, arXiv:cond-mat/0403409), while its gaps are usually too narrow, and its spin splittings have had only one test against measurement (Sakano et al., arXiv:1205.3005)."}, "notes": ["The bands, and so the gap, were made self-consistent with spin–orbit coupling, with no atom moved.", "The crystal has an inversion, which with time reversal keeps every level twofold, so no band's spins are split.", "Coordinates of k are in the reciprocal axes of the conventional cell.", "The remaining notes are on the crystal's structure and ground state.", "Without spin–orbit coupling, a wide gap in r²SCAN+rVV10 of an oxide of Bi is typically within about 10% of the measured edge of absorption."], "structure": {"cell": {"a": 9.633, "b": 7.889, "c": 4.296, "beta": 95.44}, "sites": [["Bi", "4i", 0.1463, 0, 0.2928], ["C", "8j", 0.0569, 0.4071, 0.1263], ["O", "4i", 0.0743, 0, 0.766], ["O", "8j", 0.1317, 0.305, 0.2896]], "relaxed_in": "r²SCAN+rVV10", "starting_structure": "a calculated one from the Open Quantum Materials Database"}, "values": {"r²SCAN_gap_without_the_coupling_eV": 2.45, "r²SCAN_gap_with_the_coupling_eV": 2.42, "valence_top_at": "near k = (0.26, 0, 0.4)", "conduction_bottom_at": "zone-boundary point k = (1, 0, 0)", "valence_spin_splitting_meV": 0, "valence_spin_splitting_coefficient_α_eV_Å": 0, "conduction_spin_splitting_meV": 0, "conduction_spin_splitting_coefficient_α_eV_Å": 0}, "ground_state": {"method": "r²SCAN+rVV10", "program": "dft", "energy_above_hull_meV_per_atom": 274, "magnetic_order": "none"}, "notes_on_the_results": {"notes": ["Without the coupling, neither edge is a threefold level that lies clear of the other bands, so no split-off energy is given."]}, "run_times": {"this_property": ["r²SCAN single point, 2 runs (12 atoms): 7 s (72 k-points) and 15 s (252 k-points) on 4 vCPUs (Intel Xeon).", "r²SCAN single point with band energies (12 atoms, 72 k-points, bands at 130 k-points): 6 s on 16 vCPUs (AMD EPYC).", "r²SCAN single point with band energies (12 atoms, 72 k-points, bands at 17 k-points): 7 s on 4 vCPUs (Intel Xeon).", "r²SCAN+SOC single point with band energies (12 atoms, 72 k-points, with a search for the band edges): 1.7 min on 16 vCPUs (AMD EPYC).", "Together these used 31 vCPU-minutes."]}}